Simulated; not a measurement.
{"formula": "MnP2O6", "space_group": "C2/c", "property": "electronic permittivity and Born charges", "method": {"name": "HSE06 perturbation theory, with the ions held, on the structure from r²SCAN+U (U = 1.7 eV on Mn), in its magnetic order", "program": "dft", "known_error": "In our tests of HSE06 on 15 magnetic insulators, beside four in which it gave no value or didn't finish, the electronic permittivity was typically 6% from the measured one, and no crystal's mean error was much over 10%, except in two compounds of Eu, whose values were 20 and 51% too high."}, "notes": ["The indices and the reflectance, at normal incidence, hold well below the gap and above the vibrations, and the polarisability is by Clausius and Mossotti's relation. A single permittivity is a mean over directions, and the single index and the reflectance follow from the mean electronic permittivity. The principal indices are listed lowest first, and the birefringence is their spread.", "Tensors have x along a and y in the plane of a and b, and a Born tensor is that of the atom at its site's listed position, with a row for each direction of the field. An element's sites are numbered in the structure's order.", "The structure's stability wasn't tested in HSE06.", "The remaining notes are on the crystal's structure and ground state.", "A crystal with this formula and space group has been made, but this one began from another, predicted structure, and needn't have the same arrangement of atoms.", "In our tests on oxides of divalent Mn or Ni, the gap in r²SCAN with a U was mostly too narrow, by up to 1.8 eV.", "r²SCAN+U can choose the wrong magnetic order, or give one to a crystal that really has none."], "structure": {"cell": {"a": 10.005, "b": 9.15, "c": 4.985, "beta": 106.95}, "sites": [["Mn", "4e", 0, 0.122, 0.25], ["P", "8f", 0.2146, 0.4128, 0.2371], ["O", "8f", 0.1293, 0.0707, 0.6691], ["O", "8f", 0.1508, 0.4964, 0.4551], ["O", "8f", 0.1531, 0.2643, 0.1956]], "relaxed_in": "r²SCAN+U (U = 1.7 eV on Mn)", "starting_structure": "a calculated one from the Alexandria database"}, "values": {"electronic_permittivity": 2.64, "refractive_index": 1.63, "principal_refractive_indices": [1.616, 1.625, 1.636], "birefringence": 0.019, "reflectance_below_the_gap": 0.057, "electronic_polarisability_Å3_per_formula_unit": 9.22, "electronic_permittivity_tensor": [[2.63, 0, 0.01], [0, 2.68, 0], [0.01, 0, 2.63]], "born_charges_e": [{"site": "Mn", "mean": 2.51, "tensor": [[2.79, 0, 0.25], [0, 2.53, 0], [0.2, 0, 2.21]]}, {"site": "P", "mean": 3.73, "tensor": [[3.31, 0.55, -0.24], [-0.01, 3.75, 0.05], [-0.18, 0.08, 4.13]]}, {"site": "O1", "mean": -1.62, "tensor": [[-2.0, -0.36, -0.36], [-0.22, -1.29, 0.12], [-0.33, 0.1, -1.57]]}, {"site": "O2", "mean": -1.78, "tensor": [[-1.23, 0.34, 0.45], [0.27, -1.55, -0.97], [0.4, -1.14, -2.56]]}, {"site": "O3", "mean": -1.59, "tensor": [[-1.47, -0.71, 0.02], [-0.65, -2.19, -0.06], [0.01, -0.1, -1.11]]}]}, "measured": ["Measured on Mn(PO3)2 (amorphous): refractive index 1.577 (at 546.06 nm, melt-quenched glass)."], "ground_state": {"method": "r²SCAN+U", "program": "dft", "energy_above_hull_meV_per_atom": 0, "magnetic_order": "antiferromagnetic"}, "run_times": {"this_property": ["HSE06 single point (36 atoms, 6 k-points, spin-polarised): 31 s on 16 vCPUs (Intel Xeon).", "HSE06 DFPT permittivity and Born charges with their ground state (36 atoms, 6 k-points, spin-polarised): 9.3 min on 32 vCPUs (Intel Xeon).", "Together these used 5.1 vCPU-hours."]}}